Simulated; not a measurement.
{"formula": "MgRu4Sn6", "space_group": "I-42m", "property": "relaxed structure and formation energy", "method": {"name": "r²SCAN", "program": "dft", "known_error": "On alloys and other crystals with few anions or none in our tests, it missed measured formation enthalpies by 0.05 eV per atom and volumes by 1.5% on average. Its competing phases and elements may have used any of our builds. Put on one zero, their energies agreed within 0.13 meV per atom in nine of ten, but about one magnetic run in fifty ended in another state."}, "notes": ["A learned potential took the relaxation's first steps, and DFT finished it. No distortion of lower symmetry was looked for, except any that an order of spins or orbitals brings, so the crystal may be unstable against one.", "The values with spin–orbit coupling rest on a further run, with no atom moved. All the others leave it out.", "The hull is built from a list of measured and predicted phases of these elements, in the same method. Most of those were relaxed by a learned potential and then loosely by DFT, which in a few left the potential's cell as it was.", "In our tests the cohesive energies of 22 transition metals missed by 0.4 eV per atom on average, and a compound carries its elements' errors in proportion.", "The states at the Fermi level are averaged over about 0.1 eV.", "A label such as Sn1 counts that element's sites, in the structure's order.", "The formation energy is relative to hcp Mg, hcp Ru and grey Sn.", "Our list of phases has no other structure of this formula, so none was compared.", "r²SCAN puts grey tin, the reference for Sn, about 0.1 eV per atom too far below white tin, the metal (against the real difference in Mehl et al., arXiv:2010.07168). So a metal's formation energy can be about 0.1 eV too high for each Sn atom, as our fit to measured intermetallics also finds, with a wide scatter. That changes its energy above the hull only where elemental Sn is a competing phase."], "structure": {"cell": {"a": 6.771, "c": 10.004}, "sites": [["Mg", "2a", 0, 0, 0], ["Ru", "8i", 0.1708, 0.1708, 0.4203], ["Sn", "4c", 0, 0.5, 0], ["Sn", "8i", 0.1727, 0.1727, 0.7127]], "relaxed_in": "r²SCAN", "before_relaxation": {"source": "a calculated one from the Alexandria database", "space_group": "I-42m", "cell": {"a": 6.821, "c": 10.07}, "sites": [["Mg", "2a", 0, 0, 0], ["Ru", "8i", 0.172, 0.172, 0.4213], ["Sn", "4c", 0, 0.5, 0], ["Sn", "8i", 0.1733, 0.1733, 0.7119]]}}, "values": {"formation_energy_eV_per_atom": -0.13, "energy_above_hull_meV_per_atom": 45, "cohesive_energy_eV_per_atom": 4.35, "band_gap_eV": 0.0, "states_at_fermi_level_per_eV_per_atom": 0.48, "unenhanced_sommerfeld_coefficient_mJ_per_K2_per_mol_of_atoms": 1.12, "density_g_per_cm3": 8.26, "volume_Å3_per_atom": 20.85, "magnetic_order": "none", "formation_energy_with_spin_orbit_eV_per_atom": -0.127, "band_gap_with_spin_orbit_eV": 0.0, "states_at_fermi_level_with_spin_orbit_per_eV_per_atom": 0.48, "dimensions_of_bonding": 3, "is_polar": false, "nearest_neighbours_Å": {"Ru–Sn": 2.56, "Mg–Ru": 3.25}, "neighbours": {"Mg": "4 Ru at 3.25 Å and 8 Sn (4 at 3.32 and 4 at 3.39 Å) [4 more Sn at 3.79 Å]", "Ru": "6 Sn at 2.56 to 2.92 Å, 2 Ru at 2.81 Å and 1 Mg at 3.25 Å", "Sn1": "4 Ru at 2.63 Å, 4 Sn at 3.29 Å and 2 Mg at 3.39 Å", "Sn2": "4 Ru (1 at 2.56, 2 at 2.68 and 1 at 2.92 Å), 3 Sn (2 at 3.29 and 1 at 3.31 Å) and 1 Mg at 3.32 Å [1 more Mg at 3.79 Å]"}, "lowest_mixture_of_other_formulas": [{"formula": "Ru3Sn7", "space_group": "Im-3m", "share_of_atoms": 0.545, "formation_energy_eV_per_atom": -0.166, "structure_is_from": "the Materials Project"}, {"formula": "MgRu4Sn3", "space_group": "R-3m", "share_of_atoms": 0.291, "formation_energy_eV_per_atom": -0.169, "structure_is_from": "our own calculations"}, {"formula": "MgRuSn", "space_group": "P4/nmm", "share_of_atoms": 0.164, "formation_energy_eV_per_atom": -0.215, "structure_is_from": "OQMD"}], "energy_above_that_mixture_meV_per_atom": 45}, "notes_on_the_results": {"notes": ["No lower state came from starting with parallel or opposed spins."]}, "run_times": {"relaxation_and_ground_state": ["The learned potential PET-MAD, first guess at the structure, which DFT may not use (11 atoms): 11 s on 4 vCPUs (Intel Xeon).", "r²SCAN single point, 7 runs (11 atoms): from 12 s (144 k-points, light settings) to 30 s (432 k-points) on 4 vCPUs (AMD EPYC), summing to 2.6 min.", "r²SCAN single point, 4 runs (spin-polarised, light settings): from 10 s (11 atoms, 144 k-points) to 19 s (22 atoms, 72 k-points) on 16 vCPUs (AMD EPYC), summing to 58 s.", "r²SCAN relaxation (11 atoms, 200 k-points, 7 steps): 16 s on 16 vCPUs (AMD EPYC).", "r²SCAN single point with band energies (11 atoms, 200 k-points, bands at 106 k-points): 15 s on 16 vCPUs (AMD EPYC).", "r²SCAN single point with density of states (11 atoms, 75 k-points, 600-point k-mesh for the density of states): 31 s on 4 vCPUs (AMD EPYC).", "r²SCAN+SOC single point with density of states (11 atoms, 75 k-points, 600-point k-mesh for the density of states): 26 s on 16 vCPUs (AMD EPYC).", "Together these used 44 vCPU-minutes."]}}